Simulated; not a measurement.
{"formula": "KLiUSe3", "space_group": "P2_1/m", "property": "plasma frequency and Fermi velocity", "method": {"name": "r²SCAN+rVV10", "program": "The DFT code and BoltzTraP2 26.3.1", "known_error": "In our tests on 28 metals, its plasma frequencies missed the measured ones by 13% in the median and were mostly too high, most of all in the magnets Fe and FeSn, at 1.7 and 2.6 times the measured."}, "notes": ["BoltzTraP2 interpolated the bands from 1272 irreducible k-points. The sums over the Fermi surface are at 300 K, without spin–orbit coupling. The plasma frequency is Drude's, unscreened. All electrons are taken to have one mean free path λ, which isn't calculated. Correlations that make electrons heavier are left out.", "In reality an actinide's 5f bands are much changed by spin–orbit coupling and by correlation, which are left out, so these figures are only a rough guide wherever those bands reach the Fermi level.", "These are the figures of the magnetic order that is given, and can change much with that order.", "The remaining notes are on the crystal's structure and ground state.", "A partly filled 5f shell has several states in r²SCAN, and a calculation can end in one that is up to 0.1 eV per atom above the lowest, with another gap and another ranking of the magnetic orders.", "The ground state's moments on uranium are the spins alone, without the orbital moments that spin–orbit coupling brings. The real moments on uranium, and their order, may be quite different, or they may vanish.", "r²SCAN puts the filled 5f levels of uranium too high and the empty ones too low, which can close a gap, and then makes its magnetic order unreliable.", "r²SCAN+rVV10 can give a metal moments that are too large, or that the real one lacks, and can choose the wrong order."], "caution": "Some of these results are doubtful; see the notes after them.", "structure": {"cell": {"a": 8.869, "b": 4.243, "c": 9.313, "beta": 105.07}, "sites": [["K", "2e", 0.2022, 0.25, 0.2502], ["Li", "2e", 0.0806, 0.25, 0.5914], ["U", "2e", 0.6799, 0.25, 0.1579], ["Se", "2e", 0.1188, 0.25, 0.8709], ["Se", "2e", 0.5424, 0.25, 0.8421], ["Se", "2e", 0.7892, 0.25, 0.4629]], "relaxed_in": "r²SCAN+rVV10", "starting_structure": "a calculated one from the Alexandria database"}, "values": {"plasma_frequency_eV": 0.6, "rms_fermi_velocity_1e5_m_per_s": 0.8, "resistivity_times_mean_free_path_1e-16_ohm_m2": 172, "lowest_plasma_frequency_eV": 0.06, "highest_plasma_frequency_eV": 0.98, "resistivity_times_mean_free_path_along_best_axis_1e-16_ohm_m2": 86.5, "resistivity_times_mean_free_path_along_worst_axis_1e-16_ohm_m2": null, "spin_polarisation_of_current_percent": 100}, "ground_state": {"method": "r²SCAN+rVV10", "program": "dft", "energy_above_hull_meV_per_atom": 22, "magnetic_order": "ferromagnetic", "kind_of_order_is_decided_in_this_method": false}, "notes_on_the_results": {"notes": ["The plasma frequency is 0.98 eV along b, 0.32 along [101] and 0.06 at 2° from [10−1], with a root mean square of 0.60.", "The resistivity times λ is 86.5 × 10⁻¹⁶ Ω m² along b, 173 along [101] and 7300 at 3° from [10−1], with a harmonic mean of 172. A product of over 999 isn't given as a value, since it is only rough, and the k-mesh's noise can make it far too low.", "The mean plasma frequency is 0.60 eV for the majority spin and 0.00 eV for the minority spin, which add in squares. In these sums the two spins have 0.61 and 0.00 states per eV and atom. With one relaxation time, the current's spin polarisation is 100%, in favour of the majority spin.", "A plasma frequency under 0.2 eV may be mostly the k-mesh's noise.", "The remaining notes are on the crystal's structure and ground state.", "The crystal lies 22 meV per atom above another structure of this formula, one from OQMD in space group Cmcm.", "The magnetic order is undecided, since the lowest states are too close to rank with confidence."]}, "run_times": {"this_property": ["r²SCAN+rVV10 single point with band energies, 8 runs (12 atoms, 288 k-points, spin-polarised): from 51 s (bands at 468 k-points) to 2.7 min (bands at 320 k-points) on 16 vCPUs, summing to 13 min.", "BoltzTraP2, band interpolation and Boltzmann transport, 4 runs (12 atoms, 6 bands): from 2 s (174 irreducible k-points) to 8 s (1,272 irreducible k-points) on 4 vCPUs (Intel Xeon), summing to 17 s.", "Together these used 3.6 vCPU-hours."]}}